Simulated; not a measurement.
{"what": "The passage of one Sr atom through monolayer h-BN with a six-atom hole (one ring) whose 6 rim atoms each carry one H.", "series": ["Metals through monolayer h-BN with a six-atom hole (one ring) whose 6 rim atoms each carry one H (the metal changes)", "Sr through openings in monolayer h-BN (the opening changes)", "Sr through sheets with a six-atom hole (one ring) whose 6 rim atoms each carry one H (the sheet changes)"], "method": "Plane-wave PAW DFT in our DFT code, with a smooth cutoff about 510 eV, Gaussian smearing of 0.01 eV, a dipole correction and a search for lower electronic states at each minimum and top. Structures, and every value that names no other method, are from r²SCAN+rVV10 on Γ alone, at its own lattice constant. The values of HSE06+rVV10, rev-vdW-DF2, RPBE are single points at those structures, and not their own minima or saddles. HSE06's rVV10 has our DFT code's own fitted damping. RPBE has no dispersion. The periodic cell is neutral, with one guest, and the sheet free-standing, with no substrate, metal film or field. Energies are static, with no zero-point or thermal terms, and with collinear spin and no spin–orbit coupling.", "search": "The learned potential PET-MAD-S 1.6 proposed the structures: it dropped the atom on up to ten spots of each face (or of one, where they're alike) and put it at 16 random places in the sheet, all within 3.5 Å of the defect's middle, and relaxed 13 ways through, of which 3 had their minima relaxed in DFT. The minima and tops given here were then relaxed in r²SCAN+rVV10, with every atom free and the cell fixed, the tops by a climbing elastic band. The atom was also dropped into the widest channel in r²SCAN+rVV10 itself. The path is the lowest over all those hops, which may be joined through copies by symmetry. Hops that looked far lower than the highest weren't climbed. No path was tried on which the atom stays behind in place of one of the sheet's, so a lower route may exist.", "lab_check": "The barriers are unchecked, as we found no measured one for a metal's passage through a known opening. Against related measurements, mostly on supported sheets or bulk crystals, r²SCAN+rVV10 missed two of our marks. Taking a top under the free atom's energy plus 0.3 eV as passable, it gave 4 of 5 reported outcomes (3 of them inferred with DFT's help), but not the only one that was blocked, Au at bilayer silica. For K on graphene it gave a binding 46% (0.46 eV) stronger, and a height just over 7% lower, than those on graphite, against marks of 25% and 7%. It met our marks on 6 bond lengths in graphene's holes (1.2% off on average; 4 are EXAFS fits of N-doped carbon powders) and on adatoms' sites and magnetism (5 of 6 right, but not Co's site).", "known_errors": "The search can miss a lower path or minimum. A second one, with other random starts and twice the effort, moved 5 of 58 random cases' barriers by over 0.1 eV: one down by 0.4 eV (53%), and four up by 8 to 14%. Another learned potential led DFT to a barrier over 0.1 eV lower in 2 of 27 (by 4 to 5%), and to such a deeper minimum in 1 of 28 (by 7% of its binding). Cells about twice as large moved 10 barriers by 0.05 eV on average (1.5% of their mean, but 45% of the smallest), and their binding energies by up to 7%, though the cases that depend most on the k-mesh weren't among them. In 4 cases VASP, on the same structures, differed by up to 0.02 eV in the barrier (at most 8%) and up to 0.13 eV in the binding energy (29% of that one).", "definitions": "A minimum counts if the guest has pulled none of the sheet's atoms from its place and lies within 4.3 Å of the defect's axis, or else only where no other was found. A landing is the lowest such one that an atom dropped from that side relaxed into, which can lie within the sheet, or at which the proposed paths stopped at over 0.5 Å from the middle on that side, if the way from there has the same top. A barrier is the path's top over that landing, so it leaves out the energy to get away again afterwards. The binding energy is the free atom's and the empty sheet's, less that of the deepest minimum that counts, which needn't lie on the path. A height is over the sheet's middle plane, as that lies about the atom. The solid metal is fcc Sr.", "empty_sheet": {"cell": "B33N33H6", "unstrained_lattice_constant_A": 2.499, "faces_are_alike": true, "widest_straight_channel_radius_to_the_nuclei_A": 1.73, "buckling_A": 0.03, "cell_moment_muB": {"r²SCAN+rVV10": 0.0, "HSE06+rVV10": 0.0, "rev-vdW-DF2": 0.0, "RPBE": 0.0}, "highest_filled_and_lowest_empty_level_from_the_upper_vacuum_eV": {"r²SCAN+rVV10": [-6.09, -1.19], "HSE06+rVV10": [-6.64, -1.07]}, "about": "This is the lowest form that was found from starts near the plain cut. One whose atoms have hopped to other sites could be lower.", "largest_move_as_the_opening_relaxed_A": 0.18}, "free_atom_moment_muB": {"r²SCAN+rVV10": 0.0, "HSE06+rVV10": 0.0, "rev-vdW-DF2": 0.0, "RPBE": 0.0}, "energies": {"barrier_from_above_eV": {"r²SCAN+rVV10": 1.42, "HSE06+rVV10": 1.82, "rev-vdW-DF2": 1.81, "RPBE": 1.75}, "binding_energy_eV": {"r²SCAN+rVV10": 0.27, "HSE06+rVV10": 0.23, "rev-vdW-DF2": 0.22, "RPBE": -0.18}, "top_over_the_free_atom_eV": {"r²SCAN+rVV10": 1.15, "HSE06+rVV10": 1.6, "rev-vdW-DF2": 1.59, "RPBE": 1.93}, "deepest_minimum_over_the_solid_metal_eV": {"r²SCAN+rVV10": 1.71}, "top_over_the_solid_metal_eV": {"r²SCAN+rVV10": 3.13}, "deepest_minimum_over_an_adatom_on_the_perfect_sheet_eV": {"r²SCAN+rVV10": -0.05, "HSE06+rVV10": 0.01, "rev-vdW-DF2": 0.0, "RPBE": 0.05}, "top_over_an_adatom_on_the_perfect_sheet_eV": {"r²SCAN+rVV10": 1.37, "HSE06+rVV10": 1.83, "rev-vdW-DF2": 1.81, "RPBE": 1.8}}, "agreement": {"barrier_from_above": "The 4 functionals span 0.40 eV (28% of r²SCAN+rVV10's value), and agree on the sign.", "binding_energy": "The 4 functionals span 0.45 eV (167% of r²SCAN+rVV10's value), and differ in sign.", "top_over_the_free_atom": "The 4 functionals span 0.78 eV (68% of r²SCAN+rVV10's value), and agree on the sign."}, "rates": {"about": "log₁₀ of the passages a second of an atom at the upper landing, by Arrhenius's law with an assumed, and not calculated, attempt frequency of 10¹³ per second. It leaves out getting away on the far side, and the atom's leaving by easier ways.", "at_100_C": {"r²SCAN+rVV10": -6.2, "HSE06+rVV10": -11.6, "rev-vdW-DF2": -11.4, "RPBE": -10.6, "spread_in_decades": 5.4}, "at_400_C": {"r²SCAN+rVV10": 2.4, "HSE06+rVV10": -0.6, "rev-vdW-DF2": -0.6, "RPBE": -0.1, "spread_in_decades": 3.0}}, "landing_from_above": {"height_A": 2.85, "nearest_neighbours_A": {"N": [3.01]}, "guest_hirshfeld_moment_muB": 0.0, "guest_bader_charge_e": 0.26, "largest_move_of_a_sheet_atom_A": 0.31, "cell_moment_muB": {"r²SCAN+rVV10": 0.0, "HSE06+rVV10": 0.0, "rev-vdW-DF2": 0.0, "RPBE": 0.0}, "highest_filled_and_lowest_empty_level_from_the_upper_vacuum_eV": {"r²SCAN+rVV10": [-3.31, -1.92], "HSE06+rVV10": [-3.45, -1.79]}}, "top_of_the_path": {"height_A": 0.54, "nearest_neighbours_A": {"H": [2.28, 2.3, 2.4, 2.41], "N": [2.63], "B": [2.68, 2.76]}, "guest_hirshfeld_moment_muB": 0.02, "guest_bader_charge_e": 1.35, "largest_move_of_a_sheet_atom_A": 1.58, "cell_moment_muB": {"r²SCAN+rVV10": 0.0, "HSE06+rVV10": 0.0, "rev-vdW-DF2": 0.0, "RPBE": 0.0}, "highest_filled_and_lowest_empty_level_from_the_upper_vacuum_eV": {"r²SCAN+rVV10": [-2.88, -1.65], "HSE06+rVV10": [-3.17, -1.65]}, "energy_of_bending_the_sheet_alone_eV": 2.48}, "path": {"about": "From above to below, in r²SCAN+rVV10. Energies count from the landing from above, and the images' include the smearing's entropy.", "steps": [{"minimum_eV": 0.0, "height_A": 2.85, "nearest_neighbours_A": {"N": [3.01]}}, {"hop": "climbed", "top_eV": 1.42, "images_height_A": [2.85, 3.16, 3.0, 2.05, 0.54, -1.2, -2.74, -3.25, -2.85], "images_eV": [0.0, 0.04, 0.05, 0.62, 1.42, 0.83, 0.04, 0.05, 0.0], "images_cell_moment_muB": [0.0, 0.0, 0.0, 0.0, 0.0, 0.0, 0.0, 0.0, 0.0]}, {"minimum_eV": 0.0, "height_A": -2.85, "nearest_neighbours_A": {"N": [3.01]}}], "crosses_this_far_from_the_axis_A": 0.5}, "structures": {"about": "Cartesian positions in Å, from r²SCAN+rVV10, of the guest and of 24 of the sheet's atoms about its way.", "cell": [[14.996, 0.0, 0.0], [-7.498, 12.987, 0.0], [0.0, 0.0, 14.0]], "empty": ["B -1.25 3.62 0.00", "N 0.00 2.95 0.00", "B 2.51 -2.89 0.01", "N 2.56 -1.48 0.01", "B 2.53 1.46 0.01", "N 3.75 0.73 0.01", "B 1.25 3.62 0.00", "N 2.51 2.89 0.01", "B 3.76 -0.72 0.01", "N -3.75 0.73 -0.01", "B -2.51 -2.89 -0.01", "N -1.25 -3.62 -0.01", "B -3.76 -0.72 -0.01", "N -2.56 -1.48 -0.02", "B -2.53 1.46 -0.01", "N -2.51 2.89 0.00", "B 0.00 -2.92 0.00", "N 1.25 -3.62 0.00", "H 0.00 -1.73 -0.01", "H -1.69 -0.97 -0.02", "H -1.50 0.86 -0.01", "H 0.00 1.95 0.01", "H 1.50 0.86 0.01", "H 1.69 -0.97 0.02"], "landing_from_above": ["Sr 1.69 -0.95 2.76", "B -1.25 3.62 0.05", "N 0.00 2.95 0.03", "B 2.51 -2.91 -0.10", "N 2.55 -1.47 -0.08", "B 2.53 1.46 -0.14", "N 3.76 0.73 -0.15", "B 1.25 3.62 -0.02", "N 2.51 2.89 -0.07", "B 3.77 -0.72 -0.13", "N -3.75 0.73 0.11", "B -2.51 -2.89 0.07", "N -1.25 -3.61 0.01", "B -3.76 -0.72 0.12", "N -2.56 -1.48 0.14", "B -2.53 1.46 0.10", "N -2.51 2.89 0.08", "B 0.00 -2.92 -0.06", "N 1.25 -3.62 -0.10", "H 0.00 -1.72 -0.14", "H -1.69 -0.97 0.19", "H -1.49 0.86 0.10", "H 0.00 1.95 0.06", "H 1.49 0.87 -0.23", "H 1.70 -0.98 -0.29"], "top_of_the_path": ["Sr 0.46 -0.26 0.49", "B -1.25 3.64 0.25", "N 0.03 3.00 0.29", "B 2.50 -2.93 -0.30", "N 2.54 -1.48 -0.56", "B 2.47 1.45 -0.32", "N 3.76 0.72 -0.39", "B 1.28 3.65 -0.03", "N 2.49 2.92 -0.19", "B 3.78 -0.71 -0.43", "N -3.78 0.74 0.50", "B -2.51 -2.93 0.33", "N -1.27 -3.62 0.23", "B -3.79 -0.73 0.46", "N -2.61 -1.52 0.66", "B -2.59 1.51 0.61", "N -2.51 2.91 0.39", "B 0.02 -2.90 0.34", "N 1.26 -3.61 -0.10", "H 0.16 -2.31 1.45", "H -1.83 -1.11 1.14", "H -1.58 0.94 0.95", "H 0.14 2.11 0.73", "H 1.57 1.02 -1.07", "H 1.92 -1.17 -1.30"]}, "run_times": ["relaxation with r²SCAN+rVV10 in our DFT code (2 atoms): 4 s on 8 vCPUs (AMD EPYC).", "starting structures, relaxed by the learned potential PET-MAD-S 1.6 (72 atoms): 82 s on 4 vCPUs (AMD EPYC).", "r²SCAN+rVV10 relaxations in our DFT code, with searches for lower electronic states, 8 runs (72 to 73 atoms): 33 to 414 s each on 16 vCPUs (AMD EPYC, Intel Xeon).", "a search for resting places and paths, by the learned potential PET-MAD-S 1.6 (73 atoms): 806 s on 8 vCPUs (AMD EPYC).", "r²SCAN+rVV10 climbing elastic band in our DFT code, with a search for lower electronic states at its top, 6 runs (73 atoms): 563 to 2,387 s each on 16 vCPUs (AMD EPYC, Intel Xeon).", "single points in our DFT code, with searches for lower electronic states, by r²SCAN+rVV10, rev-vdW-DF2, RPBE, 4 runs (1 to 73 atoms): 69 to 129 s each on 16 vCPUs (AMD EPYC).", "HSE06+rVV10 single point in our DFT code, started from r²SCAN+rVV10's, with searches for lower electronic states, 2 runs (73 atoms): 19 to 34 s each on one H100.", "single points in our DFT code, with searches for lower electronic states, by r²SCAN+rVV10 (72 atoms): 43 s on 16 vCPUs (Intel Xeon).", "HSE06+rVV10 single point in our DFT code, started from r²SCAN+rVV10's, with searches for lower electronic states, 2 runs (1 to 72 atoms): 14 to 22 s each on one H200.", "r²SCAN+rVV10 relaxation of the solid metal in our DFT code (1 atoms): 63 s on 8 vCPUs (AMD EPYC)."]}